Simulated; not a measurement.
{"formula": "ZrO2", "space_group": "Fm-3m", "property": "the electronic and static permittivities, Born charges and optical vibrations at Γ", "method": {"name": "a repeat of the dielectric response, starting from the crystal as relaxed in r²SCAN", "program": "VASP 6.6.1", "run_in": "r²SCAN", "the_first_calculation_was_run_in": "r²SCAN", "as_run": ["VASP calculated the response to a field from finite fields, and the vibrations at Γ from displacements in r²SCAN, for the crystal as our DFT code relaxed it."], "by_quantity": ["birefringence: r²SCAN, of the electrons alone, at long wavelengths; in size", "refractive index: r²SCAN, of the electrons alone, at long wavelengths"], "the_first_calculation_in_general": "Perturbation theory gives the electronic permittivity and, except in most magnets, the Born charges. Where it can't take the ground state's functional, another stands in. Harmonic vibrations give the ions' part. Against measurements, r²SCAN's electronic permittivity was typically 5% off (HSE06's 2%), at worst 31% high or 66% low, and the top frequency 3%. Across 120 crystals, r²SCAN's static permittivity was typically 4% off below 20, and 21% above. Our DFT code gives the electrons' response and force constants. A repeat uses VASP. Our own scripts take slopes where runs give only forces or Berry phases, impose symmetry and sum rules, find the modes, and apply Gonze and Lee's formulas.", "caveats": ["VASP's response to a field is on a fixed k-mesh, and unlike our DFT code's has no test of its own error.", "Pure ZrO₂ is cubic only when very hot. Cubic crystals measured at room temperature usually hold Y or Ca, with O vacancies. This is the pure oxide."]}, "notes": ["VASP calculated the response to a field from finite fields, and the vibrations at Γ from displacements in r²SCAN, for the crystal as our DFT code relaxed it.", "VASP's response to a field is on a fixed k-mesh, and unlike our DFT code's has no test of its own error. We set its finite fields up to 2.5 times as strong as those from which VASP warns of tunnelling."], "structure": {"cell": {"a": 5.089}, "sites": [["Zr", "4a", 0, 0, 0], ["O", "8c", 0.25, 0.25, 0.25]], "relaxed_in": "r²SCAN", "starting_structure": "a measured one from the Crystallography Open Database"}, "values": {"electronic_permittivity": 5.31, "static_permittivity": 39.5, "refractive_index": 2.303, "birefringence": 0, "lowest_optical_vibration_at_Γ_in_cm⁻¹": 244, "highest_vibration_at_Γ_without_the_longitudinal_shift_in_cm⁻¹": 573, "highest_vibration_at_Γ_with_the_longitudinal_shift_in_cm⁻¹": 665}, "notes_on_the_results": {"notes": ["Electronic permittivity ε∞, with the ions held: 5.31. Well below the gap and above the vibrations, the mean gives a refractive index of 2.303.", "Born charges in e, as means over directions: Zr +5.67, O −2.84.", "Static permittivity, with the ions free and the cell held: 39.5. The ions' part comes from the vibration at 244 cm⁻¹, whose kinetic energy is 74% O and 26% Zr.", "Optical vibrations at Γ, without the longitudinal shift, in cm⁻¹: 244* (×3), 573 (×3). Those marked * are infrared-active. The lowest one's kinetic energy is 74% O and 26% Zr, and the highest one's 100% O. With the field that a long polar wave brings, the highest frequency in any direction is 665 cm⁻¹, and that vibration's kinetic energy is 74% O and 26% Zr."]}, "run_times": {"this_calculation": ["VASP, r²SCAN finite-field permittivity and Born charges with their ground state (3 atoms, 7×7×7 k-mesh): 35 min on 16 vCPUs (AMD EPYC).", "VASP, r²SCAN forces in one displaced cell for Γ phonons, 2 runs (3 atoms, 7×7×7 k-mesh): 23 to 31 s each on 16 vCPUs (AMD EPYC).", "Together these used 9.6 vCPU-hours."]}}